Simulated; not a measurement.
{"formula": "Tl2LaPuS4", "space_group": "P2/m", "property": "orbital make-up of the electronic states", "method": {"name": "r²SCAN+rVV10, with Löwdin's projections of the states", "program": "our DFT code", "known_error": "In our tests on 61 crystals, our DFT code and VASP agreed within 0.05 eV on a centre and 1 point on a share nine times in ten, but another choice of orbitals often changes a share by 10 to 60% of itself, and typically moves a centre by 0.1 eV, or by 0.3 for an early metal's d and 0.7 for a metal's p."}, "notes": ["Our DFT code projects the states on free atoms' orbitals, made orthogonal by Löwdin's method, and our own script averages over energy, so counts and shares are approximate.", "A shell's centre is the mean energy of the middle 80% of its filled states, over all its element's atoms, and its marks are the means around their 10% and 90% points. Its count includes its share of the bonds, so a formally empty shell has one too.", "Energies are from the valence-band top, and states are counted down to −12 eV, or −17 for Tl 6s, Tl 6p, La 5d, Pu 6d and S 3p. A shell may have gaps between its marks, so its centre is a mean and needn't be a level. Weight in a distant band can pull a mark far out, and the centre too.", "In reality the 5f states of Pu are much changed by spin–orbit coupling and by correlation, which are left out, so their figures are only a rough guide.", "The shares of the highest filled and the lowest empty state are means over any states that are degenerate with them. Those within 0.3 eV can differ, since a flatter band nearby can outweigh that state.", "The rest of the states lies in shells that aren't named, such as most elements' outer s, or in no orbital, as between the atoms. Most metals' empty p shells aren't projected on, so their neighbours' counts and shares take in part of that weight.", "The d shells of La and Pu are wide enough to take in part of the neighbours' states, so their weight in the filled states can be too high.", "The f shell of La is empty in the free atom, so its count is mixed in from other states, and its weight in the filled states depends much on the projection.", "These states are calculated without spin–orbit coupling, which would split Tl 6p.", "The remaining notes are on the crystal's structure and ground state.", "A partly filled 5f shell has several states in r²SCAN, and a calculation can end in one that is up to 0.1 eV per atom above the lowest, with another gap and another ranking of the magnetic orders.", "r²SCAN puts the filled 5f levels of plutonium too high and the empty ones too low, so the real gap may be much wider than r²SCAN's.", "With spin–orbit coupling a gap in r²SCAN+rVV10 is usually too narrow, so it needn't be nearer the real one than the gap without.", "r²SCAN+rVV10 can choose the wrong magnetic order, or give one to a crystal that really has none."], "caution": "The crystal's structure or ground state is in some doubt; see the notes after the results.", "values": {"filled_shells": {"Tl 6s": {"electrons_per_atom": 1.9, "centre_eV": -4.69, "lower_mark_eV": -6.1, "upper_mark_eV": -1.5}, "Tl 6p": {"electrons_per_atom": 0.9, "centre_eV": null, "lower_mark_eV": null, "upper_mark_eV": -2.2}, "La 5d": {"electrons_per_atom": 1.7, "centre_eV": null, "lower_mark_eV": null, "upper_mark_eV": -1.7}, "La 4f": {"electrons_per_atom": 0.2, "centre_eV": -2.03, "lower_mark_eV": -3.5, "upper_mark_eV": -0.8}, "Pu 6d": {"electrons_per_atom": 2.0, "centre_eV": null, "lower_mark_eV": null, "upper_mark_eV": -1.9}, "Pu 5f": {"electrons_per_atom": 5.3, "centre_eV": -0.56, "lower_mark_eV": -2.0, "upper_mark_eV": -0.1}, "S 3p": {"electrons_per_atom": 4.6, "centre_eV": -2.65, "lower_mark_eV": -4.2, "upper_mark_eV": -1.6}}, "shares_within_0.3_eV_of_the_valence_band_top_percent": {"Pu 5f": 93, "S 3p": 5, "La 5d": 1, "the rest": 1}, "shares_within_0.3_eV_of_the_conduction_band_bottom_percent": {"Pu 5f": 86, "S 3p": 6, "Tl 6p": 3, "La 5d": 3, "La 4f": 1, "Pu 6d": 1, "the rest": 1}, "shares_of_the_highest_filled_state_percent": {"Pu 5f": 79, "S 3p": 17, "Tl 6s": 2, "La 4f": 1, "the rest": 1}, "shares_of_the_lowest_empty_state_percent": {"Pu 5f": 85, "La 5d": 8, "Tl 6p": 4, "S 3p": 2, "the rest": 1}}, "structure": {"cell": {"a": 7.222, "b": 4.198, "c": 7.753, "beta": 108.28}, "sites": [["Tl", "1a", 0, 0, 0], ["Tl", "1e", 0.5, 0.5, 0], ["La", "1f", 0, 0.5, 0.5], ["Pu", "1g", 0.5, 0, 0.5], ["S", "2m", 0.2433, 0, 0.7069], ["S", "2n", 0.2732, 0.5, 0.2967]], "relaxed_in": "r²SCAN+rVV10", "starting_structure": "a calculated one from the Alexandria database"}, "ground_state": {"method": "r²SCAN+rVV10", "program": "our DFT code", "energy_above_hull_meV_per_atom": 9, "magnetic_order": "antiferromagnetic"}, "notes_on_the_results": {"notes": ["Part of Tl 6p lies far down, among the s bands, which pull its lower mark down to −12.3 eV, and can pull its centre too, which comes out at −4.53 eV, so neither is given as a value.", "Part of La 5d lies far down, among the s bands, which pull its lower mark down to −12.1 eV, and can pull its centre too, which comes out at −3.92 eV, so neither is given as a value.", "Part of Pu 6d lies far down, among the s bands, which pull its lower mark down to −12.5 eV, and can pull its centre too, which comes out at −4.96 eV, so neither is given as a value.", "The remaining notes are on the crystal's structure and ground state.", "The ground state's moments on plutonium are the spins alone, without the orbital moments that spin–orbit coupling brings. The real moments on plutonium, and their order, may be quite different, or they may vanish."]}, "run_times": {"this_property": ["Our DFT code, r²SCAN+rVV10 single point with density of states (16 atoms, 4×4×4 k-mesh, 8×8×8 k-mesh for the density of states, spin-polarised): 5.1 min on 16 vCPUs (Intel Xeon)."]}}